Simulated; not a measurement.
{"formula": "Sc14MgZr", "space_group": "Amm2", "property": "electric field gradients and quadrupole couplings", "method": {"name": "r²SCAN", "program": "dft", "known_error": "In our tests on 74 crystals, none a known magnet or with a U, 83 quadrupole couplings lay typically 10% from the measured ones, but small ones can be far off, and in four salts with nearly degenerate d orbitals Fe's Mössbauer splittings were mostly 1.6 to 3 times too large."}, "notes": ["The gradients are for atoms at rest. Vzz is the tensor's principal value of largest size. A coupling is the size of eQVzz/h, for the isotope's tabulated quadrupole moment Q (Stone, IAEA, INDC(NDS)-0833, 2021). A site's number counts its element's sites in the structure's order.", "The gradients are those of the magnetic state, whose order, uneven filling of the orbitals or slight distortion can give a site a gradient or an asymmetry that the structure's symmetry forbids. Where it makes a site's atoms differ, the largest is given. An NQR line leaves out the hyperfine field of that order, which would split it."], "caution": "Some of these results are doubtful; see the notes after them.", "structure": {"cell": {"a": 10.043, "b": 7.779, "c": 10.075}, "sites": [["Sc", "2a", 0, 0, 0], ["Sc", "2a", 0, 0, 0.4481], ["Sc", "4c", 0.2305, 0, 0.2202], ["Sc", "4c", 0.2763, 0, 0.6589], ["Sc", "4d", 0, 0.2036, 0.7207], ["Sc", "4e", 0.5, 0.2101, 0.1654], ["Sc", "8f", 0.2525, 0.2183, 0.9406], ["Mg", "2b", 0.5, 0, 0.8936], ["Zr", "2b", 0.5, 0, 0.4309]], "relaxed_in": "r²SCAN", "starting_structure": "a calculated one from the Alexandria database"}, "values": {"sites": {"Sc1": {"Vzz_1e21_V_per_m2": 0.58, "asymmetry": 0.14, "Vzz_axis": "along a", "isotope": "45Sc", "quadrupole_coupling_size_MHz": 3.09, "highest_NQR_line_MHz": 0.662}, "Sc2": {"Vzz_1e21_V_per_m2": -0.94, "asymmetry": 0.74, "Vzz_axis": "along b", "isotope": "45Sc", "quadrupole_coupling_size_MHz": 4.98, "highest_NQR_line_MHz": 1.0}, "Sc3": {"Vzz_1e21_V_per_m2": 0.84, "asymmetry": 0.09, "Vzz_axis": "towards a neighbouring Sc", "isotope": "45Sc", "quadrupole_coupling_size_MHz": 4.47, "highest_NQR_line_MHz": 0.958}, "Sc4": {"Vzz_1e21_V_per_m2": 0.76, "asymmetry": 0.75, "Vzz_axis": "towards a neighbouring Mg", "isotope": "45Sc", "quadrupole_coupling_size_MHz": 4.06, "highest_NQR_line_MHz": 0.817}, "Sc5": {"Vzz_1e21_V_per_m2": 0.75, "asymmetry": 0.53, "Vzz_axis": "towards a neighbouring Sc", "isotope": "45Sc", "quadrupole_coupling_size_MHz": 3.96, "highest_NQR_line_MHz": 0.825}, "Sc6": {"Vzz_1e21_V_per_m2": -1.49, "asymmetry": 0.77, "Vzz_axis": "towards a neighbouring Zr", "isotope": "45Sc", "quadrupole_coupling_size_MHz": 7.93, "highest_NQR_line_MHz": 1.59}, "Sc7": {"Vzz_1e21_V_per_m2": 0.72, "asymmetry": 0.88, "Vzz_axis": "at 80° to its shortest bond (to Mg)", "isotope": "45Sc", "quadrupole_coupling_size_MHz": 3.82, "highest_NQR_line_MHz": 0.751}, "Mg": {"Vzz_1e21_V_per_m2": -0.56, "asymmetry": 0.41, "isotope": "25Mg", "quadrupole_coupling_size_MHz": 2.71, "highest_NQR_line_MHz": 0.789}, "Zr": {"Vzz_1e21_V_per_m2": -2.37, "asymmetry": 0.76, "isotope": "91Zr", "quadrupole_coupling_size_MHz": 10.1, "highest_NQR_line_MHz": 2.77}}}, "ground_state": {"method": "r²SCAN", "program": "dft", "energy_above_hull_meV_per_atom": 67, "magnetic_order": "ferrimagnetic", "kind_of_order_is_decided_in_this_method": false}, "notes_on_the_results": {"notes": ["At Mg and Zr, a coarser mesh of k-points may change the gradient by up to a quarter, or by 0.04 × 10²¹ V/m² where it is small.", "Where the asymmetry is near 1, Vzz's sign and axis say little.", "The remaining notes are on the crystal's structure and ground state.", "The magnetic order is undecided, since the lowest states are too close to rank with confidence. DFT often gives a metal weak moments that the real one lacks, so this one's may not be real."]}, "run_times": {"this_property": ["r²SCAN single point with electric field gradients, 2 runs (16 atoms, spin-polarised): 75 s (240 k-points) and 1.8 min (500 k-points) on 16 vCPUs (AMD EPYC)."]}}